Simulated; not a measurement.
{"formula": "Cu2InGaSe4", "space_group": "I-42m", "property": "surface energy and band edges", "of": {"face": "(1 0 3)", "terminations": ["half a plane of Cu, with Se at 0.35 Å beneath it as cut", "half a plane of Cu, with Se at 0.26 Å beneath it as cut"]}, "method": {"name": "r²SCAN on a slab, with HSE06 for the band edges that are marked so", "program": "dft", "known_error": "In our tests on ten faces, ionisation energies were on average 0.4 eV off in HSE06 and 0.8 in r²SCAN, and up to 1.1 and 1.7 too low (MgO), and seven faces' affinities 0.3 and 0.4 eV off on average, and up to 0.9 and 1.2; the surface energy is untested."}, "notes": ["The cut leaves half of one plane on each side, and a face that ends in a whole plane can have very different values.", "The cut breaks 6.8 Cu–Se (2.41 Å), 1.7 Ga–Se (2.44 Å) and 1.7 In–Se (2.62 Å) bonds per nm², for the two new faces together.", "The slab's two sides differ, so its energy and stress are their means, and any pair of numbers is in the order of the terminations.", "The slab is bare and stoichiometric. A learned potential (PET-OMat) chose its cut and starting positions, from which r²SCAN relaxed it, with its middle held. A reconstruction may have been missed.", "The remaining notes are on the crystal's structure and ground state.", "r²SCAN puts Cu's and Ag's filled d levels too high, so such a compound's gap is typically 0.6 to 1.1 eV too narrow, and can close."], "caution": "Some of these results are doubtful; see the notes after them.", "structure": {"cell": {"a": 5.708, "c": 11.356}, "sites": [["Cu", "4d", 0, 0.5, 0.25], ["In", "2a", 0, 0, 0], ["Ga", "2b", 0, 0, 0.5], ["Se", "8i", 0.2359, 0.2359, 0.3658]], "relaxed_in": "r²SCAN", "starting_structure": "a calculated one from the Alexandria database", "slab": {"atoms": 96, "thickness_A": 18.9, "surface_cell": {"a": 10.66, "b": 11.42, "gamma": 74.5}}}, "values": {"mean_surface_energy_J_per_m2": 0.45, "ionisation_energy_eV": [4.94, 4.93], "electron_affinity_eV": [4.82, 4.82], "ionisation_energy_hse06_eV": [5.5, 5.48], "electron_affinity_hse06_eV": [4.67, 4.65], "mean_tensile_surface_stress_averaged_over_directions_N_per_m": 0.2, "outer_atoms_move_out_from_slab_middle_A": [{"Cu": -0.94}, {"Cu": -0.93}]}, "ground_state": {"method": "r²SCAN", "program": "dft", "energy_above_hull_meV_per_atom": 5, "magnetic_order": "none"}, "notes_on_the_results": {"notes": ["Relaxing moves Cu atoms by up to 1.1 Å, so the values are of a face that has rearranged, and may no longer end as it was cut.", "Another cut of this face, which the learned potential puts about as low or lower, wasn't calculated to the end or failed a check."]}, "run_times": {"this_property": ["The learned potential PET-OMat, first guess at the structure, which DFT may not use (8 atoms): 7 s on 4 vCPUs (Intel Xeon).", "The learned potential PET-OMat, screening and relaxations of candidate slabs, 3 runs (at most 128 atoms): from 61 s (1 face) to 4.8 min (13 faces) on 16 vCPUs, summing to 7.6 min.", "r²SCAN relaxation in a fixed cell, 6 runs (cell with vacuum): from 16 s (32 atoms, 16 k-points, 2 steps) to 3.7 min (64 atoms, 6 k-points, 7 steps) on 16 vCPUs, summing to 8.9 min.", "r²SCAN single point, 7 runs: from 16 s (24 atoms, 9 k-points, cell with vacuum) to 7.7 min (8 atoms, 1,260 k-points) on 4 vCPUs, summing to 12 min.", "r²SCAN single point, 10 runs: from 12 s (16 atoms, 99 k-points) to 2.8 min (96 atoms, 9 k-points, cell with vacuum) on 16 vCPUs, summing to 12 min.", "r²SCAN single point with band energies, 3 runs (cell with vacuum): from 34 s (32 atoms, 25 k-points, bands at 28 k-points) to 4.3 min (96 atoms, 9 k-points, bands at 14 k-points) on 16 vCPUs (AMD EPYC), summing to 7.9 min.", "r²SCAN single point with band energies, 2 runs (8 atoms, bands at 1 k-point): 12 s (5×5×5 k-mesh) and 20 s (75 k-points) on 4 vCPUs (Intel Xeon).", "HSE06 single point with band energies (8 atoms, 75 k-points, bands at 1 k-point): 17 s on 16 vCPUs (AMD EPYC).", "HSE06 single point (8 atoms, 75 k-points): 31 s on 16 vCPUs (AMD EPYC).", "HSE06 single point with band energies (8 atoms, 75 k-points, bands at 3 k-points): 27 s on 16 vCPUs (AMD EPYC).", "HSE06 single point, 3 runs (cell with vacuum): from 79 s (24 atoms, 9 k-points) to 3.6 min (64 atoms, 4 k-points) on 16 vCPUs, summing to 6.6 min.", "Together these used 13 vCPU-hours.", "These runs were for 4 cuts of its faces together."]}}